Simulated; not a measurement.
{"formula": "Er9Fe10Ge10", "space_group": "Immm", "property": "Bader charges", "method": {"name": "r²SCAN, with Bader's analysis of the density", "program": "our DFT code", "known_error": "In our tests on ten compounds of lanthanides with 4f in the core, our DFT code's charge on the lanthanide was 0.03 to 0.08 e higher than VASP's, and no other element's differed by more."}, "notes": ["Sites are numbered by element in the order of the structure's list, and are given only where an element's atoms differ by 0.05 e or more.", "A Bader charge is not an oxidation state: in a salt it's usually smaller, and in an alloy it also counts how the atoms share the space.", "Our own script averages the atoms' charges, and gives any maximum of the density on a bond between two like atoms of a non-metal or metalloid to those atoms.", "Electrons between the atoms, as in an electride, count as an atom's unless the density has a maximum there.", "The remaining notes are on the crystal's structure and ground state.", "Er is calculated as trivalent, with its 4f electrons held in the core, so their moment and levels are left out. Its PAW file is pslibrary's, regenerated with an added f projector that was set by agreement with VASP.", "r²SCAN puts the magnetic metals Cr, Fe and Co too low in energy beside many of their compounds, so one that has been made can seem unstable, most of all where that element is among its competing phases.", "r²SCAN can give a metal moments that are too large, or that the real one lacks, and can choose the wrong order."], "structure": {"cell": {"a": 5.443, "b": 13.316, "c": 14.059}, "sites": [["Er", "2a", 0, 0, 0], ["Er", "4g", 0, 0.2845, 0], ["Er", "4j", 0.5, 0, 0.306], ["Er", "8l", 0, 0.1465, 0.3662], ["Fe", "4j", 0.5, 0, 0.0919], ["Fe", "16o", 0.2446, 0.3578, 0.3449], ["Ge", "4f", 0.2478, 0.5, 0], ["Ge", "4h", 0, 0.3268, 0.5], ["Ge", "4i", 0, 0, 0.2141], ["Ge", "8l", 0, 0.2901, 0.2026]], "relaxed_in": "r²SCAN", "starting_structure": "a calculated one from the Materials Project"}, "values": {"mean_charges_e": {"Er": 1.48, "Fe": -0.07, "Ge": -1.27}, "charges_of_unlike_sites_e": {"Er1": 1.56, "Er2": 1.46, "Er3": 1.48, "Er4": 1.48, "Fe1": -0.18, "Fe2": -0.04, "Ge1": -1.53, "Ge2": -1.12, "Ge3": -1.23, "Ge4": -1.22}, "mean_basin_volumes_Å3": {"Er": 16.0, "Fe": 14.2, "Ge": 22.4}}, "ground_state": {"method": "r²SCAN", "program": "our DFT code", "energy_above_hull_meV_per_atom": 47, "magnetic_order_without_4f_moments": "antiferromagnetic"}, "run_times": {"this_property": ["Our DFT code, r²SCAN single point with Bader charges (58 atoms, 90 k-points, spin-polarised): 10 min on 16 vCPUs (AMD EPYC)."]}}